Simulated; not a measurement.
{"formula": "SrO2", "space_group": "C2/c", "property": "orbital make-up of the electronic states", "method": {"name": "r²SCAN, with Löwdin's projections of the states", "program": "our DFT code", "known_error": "In our tests on 61 crystals, our DFT code and VASP agreed within 0.05 eV on a centre and 1 point on a share nine times in ten, but another choice of orbitals often changes a share by 10 to 60% of itself, and typically moves a centre by 0.1 eV, or by 0.3 for an early metal's d and 0.7 for a metal's p."}, "notes": ["Our DFT code projects the states on free atoms' orbitals, made orthogonal by Löwdin's method, and our own script averages over energy, so counts and shares are approximate.", "A shell's centre is the mean energy of the middle 80% of its filled states, over all its element's atoms, and its marks are the means around their 10% and 90% points. Its count includes its share of the bonds, so a formally empty shell has one too.", "What a shell has below the lowest energy that is counted, as in the 2s bands of N, O and F, is left out, so its count can be short.", "Energies are from the valence-band top, and states are counted down to −12 eV. A shell may have gaps between its marks, so its centre is a mean and needn't be a level. Weight in a distant band can pull a mark far out, and the centre too.", "The shares of the highest filled and the lowest empty state are means over any states that are degenerate with them. Those within 0.3 eV can differ, since a flatter band nearby can outweigh that state.", "The rest of the states lies in shells that aren't named, such as most elements' outer s, or in no orbital, as between the atoms. Most metals' empty p shells aren't projected on, so their neighbours' counts and shares take in part of that weight.", "The empty d shell of Sr is projected on for the shares, and not for the counts.", "The d shell of Sr is wide enough to take in part of the neighbours' states, so its weight in the filled states can be too high.", "The remaining notes are on the crystal's structure and ground state.", "The gap in r²SCAN is typically 20 to 30% too narrow, by our tests."], "values": {"filled_shells": {"O 2p": {"electrons_per_atom": 4.7, "centre_eV": -2.79, "lower_mark_eV": -5.2, "upper_mark_eV": -0.2}}, "shares_within_0.3_eV_of_the_valence_band_top_percent": {"O 2p": 94, "Sr 4d": 3, "the rest": 3}, "shares_within_0.3_eV_of_the_conduction_band_bottom_percent": {"O 2p": 59, "Sr 4d": 21, "the rest": 20}, "shares_of_the_highest_filled_state_percent": {"O 2p": 96, "Sr 4d": 2, "the rest": 2}, "shares_of_the_lowest_empty_state_percent": {"O 2p": 52, "Sr 4d": 25, "the rest": 22}}, "structure": {"cell": {"a": 7.45, "b": 3.738, "c": 7.242, "beta": 119.56}, "sites": [["Sr", "4e", 0, 0.1773, 0.25], ["O", "8f", 0.171, 0.3242, 0.0245]], "relaxed_in": "r²SCAN", "starting_structure": "a calculated one from the Open Quantum Materials Database"}, "ground_state": {"method": "r²SCAN", "program": "our DFT code", "energy_above_hull_meV_per_atom": 0, "magnetic_order": "none"}, "run_times": {"this_property": ["Our DFT code, r²SCAN single point with density of states, 2 runs (6 atoms, 8×8×8 k-mesh, 17×17×17 k-mesh for the density of states): 16 to 17 s each on 16 vCPUs (AMD EPYC).", "Of these, the runs added for the analysis of the shells (methods run: r²SCAN) used 4.5 vCPU-minutes.", "Of these, the runs added for the analysis of the band edges (methods run: r²SCAN) used 4.3 vCPU-minutes.", "A calculation may also rest on runs that weren't added for it."]}}